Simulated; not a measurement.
{"material": "amorphous La₀.₇Sc₀.₃O₁.₂₉N₀.₁₄ on GaN", "family": "amorphous insulators on GaN and silicon carbide", "design": {"channel": "GaN", "host": "La", "guest": "Sc", "share": 0.3, "nitrogen": 0.1}, "what": "one periodic stack of amorphous La₀.₇Sc₀.₃O₁.₂₉N₀.₁₄ and GaN(0001), with two interfaces", "formula": "Ga120La30Sc13H18N127O63", "method": "Quenched from the melt with the learned potential PET-MAD, and partly relaxed in r²SCAN with the channel's inner planes held. The barriers use this stack's line-up, HSE06 edges for the channel, and dielectric-dependent PBE0 edges for the vibrating glass. The channel is two mirrored halves, whose backs are capped with hydrogen and face each other across a gap.", "check_against_measurements": {"summary": "Barriers for holes were compared with 18 photoemission values from three groups, mostly of simple oxides on GaN. A change of insulator within one group's values was 0.63 eV off, against 1.03 eV for predicting no change, but among the metal oxides alone it was hardly better than predicting no change. Barriers for electrons failed the same check (1.6 eV off, no better than no change), and oxynitrides, the interface's own dipole and the other properties are unchecked.", "properties": {"barrier for holes": {"bar": "missed, with an error in a change of 0.63 eV, where 0.5 was allowed and predicting no change gives 1.03", "least_change_taken_as_resolved": "0.65 eV"}}, "failed": {"barrier for electrons": "an error in a change of 1.63 eV, against a bar of 0.50 and 1.60 for predicting no change"}}, "known_limit": "Against 12 measured cases on GaN and SiC, ten of this method's conduction edges were within about 0.8 eV, as often high as low. MgO's was about 3 eV too low, and that of an oxide of Al and Ti 1.5 eV too high. So a change in the barrier for electrons between insulators was no better than predicting none.", "caveats": ["By our own rule, a cell is partly crystallised if its cations' strongest Bragg peak is over half a perfect crystal's. Glassy ones have 0.15 to 0.4 of it, and some lie between.", "The hybrid's gaps of these glasses can miss those of real films by about 2 eV either way. Silica's is 9.9 eV against a measured 8.9 (Afanas'ev and Stesmans, 2000), and MgO's barriers on GaN are 2.3 eV for holes and 0.1 for electrons, against a measured 1.2 and 2.8 (Supardan and colleagues, 2019)."], "against_photoemission": "This very pair wasn't compared. In the check's La₂O₃ on GaN, the barrier for holes is 0.97 eV below one group's measured value. Nitrogen moves the valence edge, and this design may miss by another amount.", "quench_ps": 13.8, "partly_crystallised": false, "strongest_bragg_peak_of_the_cations": 0.265, "barriers_ev": {"electrons": 1.371, "holes": -0.587}, "r2scan_gap_at_one_k_point_ev": 1.249, "largest_force_left_ev_angstrom": 0.091, "structure_from_learned_potential": {"lattice_angstrom": [[9.567, 5.524, 0.0], [-9.567, 5.524, 0.0], [0.0, 0.0, 48.528]], "sites_fractional": [["Ga", 0.0032, 0.5101, 0.5804], ["Ga", 0.1681, 0.8344, 0.5789], ["Ga", 0.0042, 0.9987, 0.5791], ["Ga", 0.1655, 0.3323, 0.5805], ["Ga", 0.3378, 0.6666, 0.5809], ["Ga", 0.338, 0.1727, 0.5669], ["Ga", 0.4994, 0.5037, 0.577], ["Ga", 0.6706, 0.8398, 0.5676], ["Ga", 0.5003, 0.0011, 0.5785], ["Ga", 0.6718, 0.3334, 0.5791], ["Ga", 0.8299, 0.6681, 0.5771], ["Ga", 0.8352, 0.1702, 0.5833], ["N", 0.1745, 0.6715, 0.566], ["N", 0.3341, 0.0014, 0.5644], ["N", 0.1666, 0.1679, 0.5641], ["N", 0.3301, 0.4989, 0.5655], ["N", 0.4993, 0.8344, 0.5646], ["N", 0.5063, 0.34, 0.5637], ["N", 0.6659, 0.6692, 0.5629], ["N", 0.8411, 0.0067, 0.5653], ["N", 0.6688, 0.1642, 0.5652], ["N", 0.8351, 0.5036, 0.5649], ["N", 0.0011, 0.8327, 0.5649], ["N", 0.0003, 0.3379, 0.5675], ["Ga", 0.1671, 0.6662, 0.5255], ["Ga", 0.3331, 0.9968, 0.5235], ["Ga", 0.1636, 0.1674, 0.5235], ["Ga", 0.3318, 0.4997, 0.5252], ["Ga", 0.4964, 0.8327, 0.5237], ["Ga", 0.5045, 0.3372, 0.5231], ["Ga", 0.667, 0.6648, 0.5228], ["Ga", 0.8377, 0.005, 0.5241], ["Ga", 0.6679, 0.1665, 0.5254], ["Ga", 0.8345, 0.5002, 0.5249], ["Ga", 0.0003, 0.8331, 0.5248], ["Ga", 0.9995, 0.3344, 0.5264], ["N", 0.0, 0.5, 0.5115], ["N", 0.1667, 0.8333, 0.5115], ["N", 0.0, 0.0, 0.5115], ["N", 0.1667, 0.3333, 0.5115], ["N", 0.3333, 0.6667, 0.5115], ["N", 0.3333, 0.1667, 0.5115], ["N", 0.5, 0.5, 0.5115], ["N", 0.6667, 0.8333, 0.5115], ["N", 0.5, 0.0, 0.5115], ["N", 0.6667, 0.3333, 0.5115], ["N", 0.8333, 0.6667, 0.5115], ["N", 0.8333, 0.1667, 0.5115], ["Ga", 0.0, 0.5, 0.4711], ["Ga", 0.1667, 0.8333, 0.4711], ["Ga", 0.0, 0.0, 0.4711], ["Ga", 0.1667, 0.3333, 0.4711], ["Ga", 0.3333, 0.6667, 0.4711], ["Ga", 0.3333, 0.1667, 0.4711], ["Ga", 0.5, 0.5, 0.4711], ["Ga", 0.6667, 0.8333, 0.4711], ["Ga", 0.5, 0.0, 0.4711], ["Ga", 0.6667, 0.3333, 0.4711], ["Ga", 0.8333, 0.6667, 0.4711], ["Ga", 0.8333, 0.1667, 0.4711], ["N", 0.1667, 0.6667, 0.4579], ["N", 0.3333, 1.0, 0.4579], ["N", 0.1667, 0.1667, 0.4579], ["N", 0.3333, 0.5, 0.4579], ["N", 0.5, 0.8333, 0.4579], ["N", 0.5, 0.3333, 0.4579], ["N", 0.6667, 0.6667, 0.4579], ["N", 0.8333, 1.0, 0.4579], ["N", 0.6667, 0.1667, 0.4579], ["N", 0.8333, 0.5, 0.4579], ["N", 0.0, 0.8333, 0.4579], ["N", 1.0, 0.3333, 0.4579], ["Ga", 0.1667, 0.6667, 0.4176], ["Ga", 0.3333, 1.0, 0.4176], ["Ga", 0.1667, 0.1667, 0.4176], ["Ga", 0.3333, 0.5, 0.4176], ["Ga", 0.5, 0.8333, 0.4176], ["Ga", 0.5, 0.3333, 0.4176], ["Ga", 0.6667, 0.6667, 0.4176], ["Ga", 0.8333, 1.0, 0.4176], ["Ga", 0.6667, 0.1667, 0.4176], ["Ga", 0.8333, 0.5, 0.4176], ["Ga", 0.0, 0.8333, 0.4176], ["Ga", 1.0, 0.3333, 0.4176], ["N", 0.0, 0.5, 0.4044], ["N", 0.1667, 0.8333, 0.4044], ["N", 0.0, 0.0, 0.4044], ["N", 0.1667, 0.3333, 0.4044], ["N", 0.3333, 0.6667, 0.4044], ["N", 0.3333, 0.1667, 0.4044], ["N", 0.5, 0.5, 0.4044], ["N", 0.6667, 0.8333, 0.4044], ["N", 0.5, 0.0, 0.4044], ["N", 0.6667, 0.3333, 0.4044], ["N", 0.8333, 0.6667, 0.4044], ["N", 0.8333, 0.1667, 0.4044], ["Ga", 0.0, 0.5, 0.3641], ["Ga", 0.1667, 0.8333, 0.3641], ["Ga", 0.0, 0.0, 0.3641], ["Ga", 0.1667, 0.3333, 0.3641], ["Ga", 0.3333, 0.6667, 0.3641], ["Ga", 0.3333, 0.1667, 0.3641], ["Ga", 0.5, 0.5, 0.3641], ["Ga", 0.6667, 0.8333, 0.3641], ["Ga", 0.5, 0.0, 0.3641], ["Ga", 0.6667, 0.3333, 0.3641], ["Ga", 0.8333, 0.6667, 0.3641], ["Ga", 0.8333, 0.1667, 0.3641], ["N", 0.1667, 0.6667, 0.3509], ["N", 0.3333, 1.0, 0.3509], ["N", 0.1667, 0.1667, 0.3509], ["N", 0.3333, 0.5, 0.3509], ["N", 0.5, 0.8333, 0.3509], ["N", 0.5, 0.3333, 0.3509], ["N", 0.6667, 0.6667, 0.3509], ["N", 0.8333, 1.0, 0.3509], ["N", 0.6667, 0.1667, 0.3509], ["N", 0.8333, 0.5, 0.3509], ["N", 0.0, 0.8333, 0.3509], ["N", 1.0, 0.3333, 0.3509], ["H", 0.3333, 1.0, 0.3299], ["H", 0.1667, 0.1667, 0.3299], ["H", 0.3333, 0.5, 0.3299], ["H", 0.5, 0.8333, 0.3299], ["H", 0.6667, 0.6667, 0.3299], ["H", 0.6667, 0.1667, 0.3299], ["H", 0.8333, 0.5, 0.3299], ["H", 0.0, 0.8333, 0.3299], ["H", 1.0, 0.3333, 0.3299], ["Ga", 0.9994, 0.5184, 0.0012], ["Ga", 0.1491, 0.8113, 0.0043], ["Ga", 0.01, 0.0037, 0.0003], ["Ga", 0.1647, 0.3346, 0.999], ["Ga", 0.3349, 0.6648, 0.9997], ["Ga", 0.34, 0.1682, 0.9965], ["Ga", 0.5119, 0.5068, 0.9987], ["Ga", 0.6804, 0.8401, 0.9979], ["Ga", 0.4921, 0.9889, 0.9992], ["Ga", 0.6673, 0.3386, 0.0026], ["Ga", 0.8549, 0.6716, 0.0026], ["Ga", 0.8278, 0.1756, 0.998], ["N", 0.1742, 0.6629, 0.0163], ["N", 0.324, 0.9905, 0.0114], ["N", 0.1745, 0.1723, 0.0121], ["N", 0.3384, 0.4996, 0.0117], ["N", 0.5066, 0.8308, 0.0119], ["N", 0.4983, 0.3346, 0.0132], ["N", 0.6806, 0.6729, 0.0117], ["N", 0.8422, 0.0118, 0.0114], ["N", 0.6571, 0.1624, 0.0126], ["N", 0.8307, 0.4981, 0.0166], ["N", 0.0026, 0.8414, 0.0168], ["N", 0.9982, 0.3424, 0.0111], ["Ga", 0.168, 0.6657, 0.0554], ["Ga", 0.3326, 0.9999, 0.0528], ["Ga", 0.1685, 0.1676, 0.0528], ["Ga", 0.3341, 0.4997, 0.0527], ["Ga", 0.501, 0.8329, 0.0529], ["Ga", 0.4987, 0.3333, 0.0534], ["Ga", 0.6682, 0.6676, 0.053], ["Ga", 0.8347, 0.0017, 0.0526], ["Ga", 0.6656, 0.1657, 0.0533], ["Ga", 0.833, 0.4995, 0.0556], ["Ga", 0.9999, 0.8349, 0.0557], ["Ga", 0.9998, 0.3345, 0.0527], ["N", 0.0, 0.5, 0.0667], ["N", 0.1667, 0.8333, 0.0667], ["N", 0.0, 0.0, 0.0667], ["N", 0.1667, 0.3333, 0.0667], ["N", 0.3333, 0.6667, 0.0667], ["N", 0.3333, 0.1667, 0.0667], ["N", 0.5, 0.5, 0.0667], ["N", 0.6667, 0.8333, 0.0667], ["N", 0.5, 0.0, 0.0667], ["N", 0.6667, 0.3333, 0.0667], ["N", 0.8333, 0.6667, 0.0667], ["N", 0.8333, 0.1667, 0.0667], ["Ga", 0.0, 0.5, 0.107], ["Ga", 0.1667, 0.8333, 0.107], ["Ga", 0.0, 0.0, 0.107], ["Ga", 0.1667, 0.3333, 0.107], ["Ga", 0.3333, 0.6667, 0.107], ["Ga", 0.3333, 0.1667, 0.107], ["Ga", 0.5, 0.5, 0.107], ["Ga", 0.6667, 0.8333, 0.107], ["Ga", 0.5, 0.0, 0.107], ["Ga", 0.6667, 0.3333, 0.107], ["Ga", 0.8333, 0.6667, 0.107], ["Ga", 0.8333, 0.1667, 0.107], ["N", 0.1667, 0.6667, 0.1202], ["N", 0.3333, 1.0, 0.1202], ["N", 0.1667, 0.1667, 0.1202], ["N", 0.3333, 0.5, 0.1202], ["N", 0.5, 0.8333, 0.1202], ["N", 0.5, 0.3333, 0.1202], ["N", 0.6667, 0.6667, 0.1202], ["N", 0.8333, 1.0, 0.1202], ["N", 0.6667, 0.1667, 0.1202], ["N", 0.8333, 0.5, 0.1202], ["N", 0.0, 0.8333, 0.1202], ["N", 1.0, 0.3333, 0.1202], ["Ga", 0.1667, 0.6667, 0.1606], ["Ga", 0.3333, 1.0, 0.1606], ["Ga", 0.1667, 0.1667, 0.1606], ["Ga", 0.3333, 0.5, 0.1606], ["Ga", 0.5, 0.8333, 0.1606], ["Ga", 0.5, 0.3333, 0.1606], ["Ga", 0.6667, 0.6667, 0.1606], ["Ga", 0.8333, 1.0, 0.1606], ["Ga", 0.6667, 0.1667, 0.1606], ["Ga", 0.8333, 0.5, 0.1606], ["Ga", 0.0, 0.8333, 0.1606], ["Ga", 1.0, 0.3333, 0.1606], ["N", 0.0, 0.5, 0.1737], ["N", 0.1667, 0.8333, 0.1737], ["N", 0.0, 0.0, 0.1737], ["N", 0.1667, 0.3333, 0.1737], ["N", 0.3333, 0.6667, 0.1737], ["N", 0.3333, 0.1667, 0.1737], ["N", 0.5, 0.5, 0.1737], ["N", 0.6667, 0.8333, 0.1737], ["N", 0.5, 0.0, 0.1737], ["N", 0.6667, 0.3333, 0.1737], ["N", 0.8333, 0.6667, 0.1737], ["N", 0.8333, 0.1667, 0.1737], ["Ga", 0.0, 0.5, 0.2141], ["Ga", 0.1667, 0.8333, 0.2141], ["Ga", 0.0, 0.0, 0.2141], ["Ga", 0.1667, 0.3333, 0.2141], ["Ga", 0.3333, 0.6667, 0.2141], ["Ga", 0.3333, 0.1667, 0.2141], ["Ga", 0.5, 0.5, 0.2141], ["Ga", 0.6667, 0.8333, 0.2141], ["Ga", 0.5, 0.0, 0.2141], ["Ga", 0.6667, 0.3333, 0.2141], ["Ga", 0.8333, 0.6667, 0.2141], ["Ga", 0.8333, 0.1667, 0.2141], ["N", 0.1667, 0.6667, 0.2273], ["N", 0.3333, 1.0, 0.2273], ["N", 0.1667, 0.1667, 0.2273], ["N", 0.3333, 0.5, 0.2273], ["N", 0.5, 0.8333, 0.2273], ["N", 0.5, 0.3333, 0.2273], ["N", 0.6667, 0.6667, 0.2273], ["N", 0.8333, 1.0, 0.2273], ["N", 0.6667, 0.1667, 0.2273], ["N", 0.8333, 0.5, 0.2273], ["N", 0.0, 0.8333, 0.2273], ["N", 1.0, 0.3333, 0.2273], ["H", 0.3333, 1.0, 0.2483], ["H", 0.1667, 0.1667, 0.2483], ["H", 0.3333, 0.5, 0.2483], ["H", 0.5, 0.8333, 0.2483], ["H", 0.6667, 0.6667, 0.2483], ["H", 0.6667, 0.1667, 0.2483], ["H", 0.8333, 0.5, 0.2483], ["H", 0.0, 0.8333, 0.2483], ["H", 1.0, 0.3333, 0.2483], ["O", 0.3094, 0.6646, 0.9619], ["La", 0.8244, 0.2826, 0.8908], ["Sc", 0.5781, 0.18, 0.9484], ["O", 0.0155, 0.5615, 0.6174], ["La", 0.1979, 0.9259, 0.9468], ["O", 0.0447, 0.8919, 0.7421], ["O", 0.0327, 0.9808, 0.9625], ["La", 0.8421, 0.9333, 0.7564], ["O", 0.5223, 0.8352, 0.6695], ["O", 0.9501, 0.2164, 0.679], ["O", 0.5392, 0.5238, 0.9604], ["O", 0.3399, 0.0261, 0.6679], ["La", 0.7331, 0.7233, 0.823], ["Sc", 0.6426, 0.148, 0.6339], ["Sc", 0.3488, 0.9217, 0.8193], ["N", 0.749, 0.11, 0.7424], ["O", 0.4067, 0.5892, 0.9076], ["La", 0.9982, 0.6794, 0.8761], ["O", 0.6827, 0.4615, 0.7217], ["N", 0.669, 0.3241, 0.6168], ["O", 0.3516, 0.2942, 0.7737], ["O", 0.0597, 0.0555, 0.7878], ["La", 0.7321, 0.0252, 0.6944], ["La", 0.9064, 0.0753, 0.9393], ["O", 0.7581, 0.6253, 0.8945], ["Sc", 0.3477, 0.7109, 0.7704], ["O", 0.4561, 0.8936, 0.8864], ["La", 0.5077, 0.0441, 0.7568], ["N", 0.8278, 0.1521, 0.6221], ["O", 0.6733, 0.1964, 0.6747], ["O", 0.1479, 0.3248, 0.9607], ["La", 0.8688, 0.3396, 0.7521], ["O", 0.6111, 0.6197, 0.6662], ["O", 0.8883, 0.3233, 0.7998], ["O", 0.462, 0.8801, 0.7943], ["La", 0.9353, 0.3974, 0.6542], ["O", 0.1583, 0.3559, 0.7962], ["O", 0.1768, 0.6463, 0.8989], ["O", 0.5825, 0.7545, 0.858], ["Sc", 0.2258, 0.3731, 0.7575], ["La", 0.103, 0.5056, 0.8227], ["O", 0.0382, 0.2999, 0.9063], ["N", 0.3713, 0.1656, 0.9568], ["O", 0.1708, 0.3017, 0.6175], ["O", 0.9011, 0.4508, 0.8541], ["O", 0.4027, 0.5679, 0.7591], ["La", 0.1041, 0.5083, 0.9366], ["La", 0.3836, 0.0847, 0.8841], ["O", 0.1424, 0.184, 0.7316], ["La", 0.5196, 0.2646, 0.6937], ["O", 0.5929, 0.2099, 0.9082], ["La", 0.2764, 0.1097, 0.6321], ["La", 0.0348, 0.7785, 0.7848], ["Sc", 0.9765, 0.7115, 0.6351], ["O", 0.3684, 0.1084, 0.7291], ["O", 0.7852, 0.6847, 0.7778], ["Sc", 0.2123, 0.0922, 0.7607], ["La", 0.5348, 0.5379, 0.8759], ["O", 0.03, 0.0047, 0.6162], ["La", 0.3116, 0.7996, 0.6494], ["La", 0.4681, 0.6703, 0.7094], ["N", 0.0038, 0.6704, 0.9734], ["La", 0.6475, 0.7852, 0.6352], ["O", 0.4615, 0.323, 0.6534], ["La", 0.7763, 0.5726, 0.9402], ["La", 0.8036, 0.6808, 0.6961], ["O", 0.4765, 0.9752, 0.9601], ["La", 0.9341, 0.1378, 0.8155], ["Sc", 0.9763, 0.1108, 0.6435], ["O", 0.7464, 0.014, 0.9036], ["O", 0.8059, 0.6809, 0.6148], ["Sc", 0.6397, 0.9497, 0.8693], ["O", 0.9024, 0.4921, 0.9163], ["O", 0.4041, 0.8177, 0.7366], ["O", 0.0892, 0.3983, 0.7337], ["O", 0.3751, 0.6786, 0.6182], ["O", 0.4753, 0.9847, 0.6162], ["O", 0.5653, 0.4608, 0.8271], ["La", 0.348, 0.3561, 0.9389], ["O", 0.0413, 0.795, 0.6724], ["O", 0.3456, 0.4289, 0.7003], ["Sc", 0.6489, 0.477, 0.6359], ["O", 0.7046, 0.859, 0.9598], ["O", 0.8015, 0.1824, 0.9599], ["O", 0.6435, 0.298, 0.7763], ["O", 0.103, 0.178, 0.8481], ["Sc", 0.1338, 0.3115, 0.7005], ["La", 0.3361, 0.457, 0.6486], ["N", 0.7049, 0.7992, 0.7197], ["O", 0.9464, 0.7433, 0.8311], ["O", 0.1665, 0.9218, 0.902], ["O", 0.7389, 0.1353, 0.8488], ["O", 0.8322, 0.9306, 0.6623], ["O", 0.2711, 0.9726, 0.7867], ["O", 0.5197, 0.5285, 0.6138], ["O", 0.1487, 0.6435, 0.7826], ["O", 0.8242, 0.5374, 0.6601], ["O", 0.1712, 0.5078, 0.6689], ["La", 0.3108, 0.302, 0.8204], ["O", 0.1611, 0.1617, 0.6673], ["Sc", 0.1795, 0.317, 0.8776], ["La", 0.1587, 0.9945, 0.6993], ["La", 0.5888, 0.4738, 0.7627], ["O", 0.1735, 0.8534, 0.6169], ["O", 0.77, 0.9205, 0.803], ["O", 0.6896, 0.3682, 0.9648], ["Sc", 0.3303, 0.68, 0.8736], ["La", 0.5086, 0.8011, 0.9346], ["N", 0.2747, 0.4862, 0.8523], ["La", 0.6922, 0.3036, 0.8232], ["O", 0.2347, 0.7487, 0.843], ["O", 0.349, 0.2959, 0.8897], ["O", 0.4426, 0.1112, 0.8381]]}, "structure_after_r2scan": {"lattice_angstrom": [[9.567, 5.524, 0.0], [-9.567, 5.524, 0.0], [0.0, 0.0, 48.528]], "sites_fractional": [["Ga", 0.9995, 0.5061, 0.5801], ["Ga", 0.1642, 0.8297, 0.5792], ["Ga", 0.0017, 0.9951, 0.5792], ["Ga", 0.1604, 0.329, 0.5808], ["Ga", 0.3361, 0.6638, 0.5808], ["Ga", 0.3352, 0.1703, 0.5677], ["Ga", 0.4957, 0.4996, 0.5773], ["Ga", 0.668, 0.8376, 0.5684], ["Ga", 0.4964, 0.999, 0.5787], ["Ga", 0.6709, 0.3304, 0.5796], ["Ga", 0.8264, 0.6645, 0.5776], ["Ga", 0.8307, 0.1639, 0.5835], ["N", 0.1722, 0.6682, 0.5658], ["N", 0.3295, 0.9983, 0.5644], ["N", 0.1642, 0.1658, 0.5643], ["N", 0.3269, 0.4952, 0.5654], ["N", 0.4974, 0.833, 0.5646], ["N", 0.5042, 0.3368, 0.564], ["N", 0.6624, 0.6664, 0.5632], ["N", 0.8391, 0.0029, 0.5651], ["N", 0.6657, 0.161, 0.5651], ["N", 0.8325, 0.5014, 0.5647], ["N", 0.9978, 0.8287, 0.5648], ["N", 0.996, 0.334, 0.5673], ["Ga", 0.1669, 0.6659, 0.5257], ["Ga", 0.3326, 0.9967, 0.5238], ["Ga", 0.1636, 0.1674, 0.5239], ["Ga", 0.3312, 0.4992, 0.5255], ["Ga", 0.4964, 0.8328, 0.524], ["Ga", 0.5042, 0.3367, 0.5237], ["Ga", 0.6668, 0.6647, 0.5233], ["Ga", 0.8372, 0.0045, 0.5244], ["Ga", 0.6676, 0.1662, 0.5256], ["Ga", 0.834, 0.5, 0.5251], ["Ga", 0.9999, 0.8325, 0.5251], ["Ga", 0.9987, 0.3338, 0.5266], ["N", 0.0, 0.5, 0.5115], ["N", 0.1667, 0.8333, 0.5115], ["N", 0.0, 0.0, 0.5115], ["N", 0.1667, 0.3333, 0.5115], ["N", 0.3333, 0.6667, 0.5115], ["N", 0.3333, 0.1667, 0.5115], ["N", 0.5, 0.5, 0.5115], ["N", 0.6667, 0.8333, 0.5115], ["N", 0.5, 0.0, 0.5115], ["N", 0.6667, 0.3333, 0.5115], ["N", 0.8333, 0.6667, 0.5115], ["N", 0.8333, 0.1667, 0.5115], ["Ga", 0.0, 0.5, 0.4711], ["Ga", 0.1667, 0.8333, 0.4711], ["Ga", 0.0, 0.0, 0.4711], ["Ga", 0.1667, 0.3333, 0.4711], ["Ga", 0.3333, 0.6667, 0.4711], ["Ga", 0.3333, 0.1667, 0.4711], ["Ga", 0.5, 0.5, 0.4711], ["Ga", 0.6667, 0.8333, 0.4711], ["Ga", 0.5, 0.0, 0.4711], ["Ga", 0.6667, 0.3333, 0.4711], ["Ga", 0.8333, 0.6667, 0.4711], ["Ga", 0.8333, 0.1667, 0.4711], ["N", 0.1667, 0.6667, 0.4579], ["N", 0.3333, 1.0, 0.4579], ["N", 0.1667, 0.1667, 0.4579], ["N", 0.3333, 0.5, 0.4579], ["N", 0.5, 0.8333, 0.4579], ["N", 0.5, 0.3333, 0.4579], ["N", 0.6667, 0.6667, 0.4579], ["N", 0.8333, 1.0, 0.4579], ["N", 0.6667, 0.1667, 0.4579], ["N", 0.8333, 0.5, 0.4579], ["N", 0.0, 0.8333, 0.4579], ["N", 1.0, 0.3333, 0.4579], ["Ga", 0.1667, 0.6667, 0.4176], ["Ga", 0.3333, 1.0, 0.4176], ["Ga", 0.1667, 0.1667, 0.4176], ["Ga", 0.3333, 0.5, 0.4176], ["Ga", 0.5, 0.8333, 0.4176], ["Ga", 0.5, 0.3333, 0.4176], ["Ga", 0.6667, 0.6667, 0.4176], ["Ga", 0.8333, 1.0, 0.4176], ["Ga", 0.6667, 0.1667, 0.4176], ["Ga", 0.8333, 0.5, 0.4176], ["Ga", 0.0, 0.8333, 0.4176], ["Ga", 1.0, 0.3333, 0.4176], ["N", 0.0, 0.5, 0.4044], ["N", 0.1667, 0.8333, 0.4044], ["N", 0.0, 0.0, 0.4044], ["N", 0.1667, 0.3333, 0.4044], ["N", 0.3333, 0.6667, 0.4044], ["N", 0.3333, 0.1667, 0.4044], ["N", 0.5, 0.5, 0.4044], ["N", 0.6667, 0.8333, 0.4044], ["N", 0.5, 0.0, 0.4044], ["N", 0.6667, 0.3333, 0.4044], ["N", 0.8333, 0.6667, 0.4044], ["N", 0.8333, 0.1667, 0.4044], ["Ga", 0.0, 0.5, 0.3641], ["Ga", 0.1667, 0.8333, 0.3641], ["Ga", 0.0, 0.0, 0.3641], ["Ga", 0.1667, 0.3333, 0.3641], ["Ga", 0.3333, 0.6667, 0.3641], ["Ga", 0.3333, 0.1667, 0.3641], ["Ga", 0.5, 0.5, 0.3641], ["Ga", 0.6667, 0.8333, 0.3641], ["Ga", 0.5, 0.0, 0.3641], ["Ga", 0.6667, 0.3333, 0.3641], ["Ga", 0.8333, 0.6667, 0.3641], ["Ga", 0.8333, 0.1667, 0.3641], ["N", 0.1667, 0.6667, 0.3509], ["N", 0.3333, 1.0, 0.3509], ["N", 0.1667, 0.1667, 0.3509], ["N", 0.3333, 0.5, 0.3509], ["N", 0.5, 0.8333, 0.3509], ["N", 0.5, 0.3333, 0.3509], ["N", 0.6667, 0.6667, 0.3509], ["N", 0.8333, 1.0, 0.3509], ["N", 0.6667, 0.1667, 0.3509], ["N", 0.8333, 0.5, 0.3509], ["N", 0.0, 0.8333, 0.3509], ["N", 1.0, 0.3333, 0.3509], ["H", 0.3333, 1.0, 0.3299], ["H", 0.1667, 0.1667, 0.3299], ["H", 0.3333, 0.5, 0.3299], ["H", 0.5, 0.8333, 0.3299], ["H", 0.6667, 0.6667, 0.3299], ["H", 0.6667, 0.1667, 0.3299], ["H", 0.8333, 0.5, 0.3299], ["H", 0.0, 0.8333, 0.3299], ["H", 1.0, 0.3333, 0.3299], ["Ga", 0.9973, 0.5173, 0.0012], ["Ga", 0.148, 0.8105, 0.0045], ["Ga", 0.007, 0.002, 0.0002], ["Ga", 0.1625, 0.3332, 0.9995], ["Ga", 0.3324, 0.6634, 0.9997], ["Ga", 0.3368, 0.1646, 0.9968], ["Ga", 0.5099, 0.5042, 0.9987], ["Ga", 0.6772, 0.8373, 0.9979], ["Ga", 0.4915, 0.9872, 0.9991], ["Ga", 0.6655, 0.3361, 0.0024], ["Ga", 0.8536, 0.6706, 0.0025], ["Ga", 0.8269, 0.1735, 0.9981], ["N", 0.1719, 0.6613, 0.0164], ["N", 0.3237, 0.9887, 0.0118], ["N", 0.1719, 0.1702, 0.0124], ["N", 0.3372, 0.4985, 0.0119], ["N", 0.5046, 0.8289, 0.0123], ["N", 0.4967, 0.3324, 0.0133], ["N", 0.6788, 0.6708, 0.0118], ["N", 0.8398, 0.0092, 0.0116], ["N", 0.6564, 0.161, 0.0128], ["N", 0.8283, 0.4964, 0.0165], ["N", 0.0015, 0.8407, 0.0169], ["N", 0.9966, 0.3413, 0.0115], ["Ga", 0.1678, 0.6655, 0.0553], ["Ga", 0.3326, 0.9997, 0.0527], ["Ga", 0.1682, 0.1672, 0.0527], ["Ga", 0.334, 0.4996, 0.0526], ["Ga", 0.5008, 0.8327, 0.0528], ["Ga", 0.4987, 0.3332, 0.0532], ["Ga", 0.6681, 0.6674, 0.0527], ["Ga", 0.8344, 0.0015, 0.0524], ["Ga", 0.6654, 0.1655, 0.0531], ["Ga", 0.8326, 0.4993, 0.0553], ["Ga", 0.9997, 0.8348, 0.0556], ["Ga", 0.9994, 0.3345, 0.0526], ["N", 0.0, 0.5, 0.0667], ["N", 0.1667, 0.8333, 0.0667], ["N", 0.0, 0.0, 0.0667], ["N", 0.1667, 0.3333, 0.0667], ["N", 0.3333, 0.6667, 0.0667], ["N", 0.3333, 0.1667, 0.0667], ["N", 0.5, 0.5, 0.0667], ["N", 0.6667, 0.8333, 0.0667], ["N", 0.5, 0.0, 0.0667], ["N", 0.6667, 0.3333, 0.0667], ["N", 0.8333, 0.6667, 0.0667], ["N", 0.8333, 0.1667, 0.0667], ["Ga", 0.0, 0.5, 0.107], ["Ga", 0.1667, 0.8333, 0.107], ["Ga", 0.0, 0.0, 0.107], ["Ga", 0.1667, 0.3333, 0.107], ["Ga", 0.3333, 0.6667, 0.107], ["Ga", 0.3333, 0.1667, 0.107], ["Ga", 0.5, 0.5, 0.107], ["Ga", 0.6667, 0.8333, 0.107], ["Ga", 0.5, 0.0, 0.107], ["Ga", 0.6667, 0.3333, 0.107], ["Ga", 0.8333, 0.6667, 0.107], ["Ga", 0.8333, 0.1667, 0.107], ["N", 0.1667, 0.6667, 0.1202], ["N", 0.3333, 1.0, 0.1202], ["N", 0.1667, 0.1667, 0.1202], ["N", 0.3333, 0.5, 0.1202], ["N", 0.5, 0.8333, 0.1202], ["N", 0.5, 0.3333, 0.1202], ["N", 0.6667, 0.6667, 0.1202], ["N", 0.8333, 1.0, 0.1202], ["N", 0.6667, 0.1667, 0.1202], ["N", 0.8333, 0.5, 0.1202], ["N", 0.0, 0.8333, 0.1202], ["N", 1.0, 0.3333, 0.1202], ["Ga", 0.1667, 0.6667, 0.1606], ["Ga", 0.3333, 1.0, 0.1606], ["Ga", 0.1667, 0.1667, 0.1606], ["Ga", 0.3333, 0.5, 0.1606], ["Ga", 0.5, 0.8333, 0.1606], ["Ga", 0.5, 0.3333, 0.1606], ["Ga", 0.6667, 0.6667, 0.1606], ["Ga", 0.8333, 1.0, 0.1606], ["Ga", 0.6667, 0.1667, 0.1606], ["Ga", 0.8333, 0.5, 0.1606], ["Ga", 0.0, 0.8333, 0.1606], ["Ga", 1.0, 0.3333, 0.1606], ["N", 0.0, 0.5, 0.1737], ["N", 0.1667, 0.8333, 0.1737], ["N", 0.0, 0.0, 0.1737], ["N", 0.1667, 0.3333, 0.1737], ["N", 0.3333, 0.6667, 0.1737], ["N", 0.3333, 0.1667, 0.1737], ["N", 0.5, 0.5, 0.1737], ["N", 0.6667, 0.8333, 0.1737], ["N", 0.5, 0.0, 0.1737], ["N", 0.6667, 0.3333, 0.1737], ["N", 0.8333, 0.6667, 0.1737], ["N", 0.8333, 0.1667, 0.1737], ["Ga", 0.0, 0.5, 0.2141], ["Ga", 0.1667, 0.8333, 0.2141], ["Ga", 0.0, 0.0, 0.2141], ["Ga", 0.1667, 0.3333, 0.2141], ["Ga", 0.3333, 0.6667, 0.2141], ["Ga", 0.3333, 0.1667, 0.2141], ["Ga", 0.5, 0.5, 0.2141], ["Ga", 0.6667, 0.8333, 0.2141], ["Ga", 0.5, 0.0, 0.2141], ["Ga", 0.6667, 0.3333, 0.2141], ["Ga", 0.8333, 0.6667, 0.2141], ["Ga", 0.8333, 0.1667, 0.2141], ["N", 0.1667, 0.6667, 0.2273], ["N", 0.3333, 1.0, 0.2273], ["N", 0.1667, 0.1667, 0.2273], ["N", 0.3333, 0.5, 0.2273], ["N", 0.5, 0.8333, 0.2273], ["N", 0.5, 0.3333, 0.2273], ["N", 0.6667, 0.6667, 0.2273], ["N", 0.8333, 1.0, 0.2273], ["N", 0.6667, 0.1667, 0.2273], ["N", 0.8333, 0.5, 0.2273], ["N", 0.0, 0.8333, 0.2273], ["N", 1.0, 0.3333, 0.2273], ["H", 0.3333, 1.0, 0.2483], ["H", 0.1667, 0.1667, 0.2483], ["H", 0.3333, 0.5, 0.2483], ["H", 0.5, 0.8333, 0.2483], ["H", 0.6667, 0.6667, 0.2483], ["H", 0.6667, 0.1667, 0.2483], ["H", 0.8333, 0.5, 0.2483], ["H", 0.0, 0.8333, 0.2483], ["H", 1.0, 0.3333, 0.2483], ["O", 0.3025, 0.6637, 0.9625], ["La", 0.808, 0.2707, 0.8917], ["Sc", 0.5606, 0.1742, 0.9482], ["O", 0.0058, 0.5518, 0.6168], ["La", 0.1852, 0.9157, 0.9463], ["O", 0.0148, 0.8624, 0.7415], ["O", 0.0237, 0.9748, 0.9627], ["La", 0.8115, 0.9051, 0.758], ["O", 0.5149, 0.827, 0.6701], ["O", 0.947, 0.2123, 0.6779], ["O", 0.5337, 0.5158, 0.9606], ["O", 0.3333, 0.0131, 0.6693], ["La", 0.714, 0.6999, 0.8249], ["Sc", 0.6356, 0.1389, 0.634], ["Sc", 0.3207, 0.8982, 0.8192], ["N", 0.7277, 0.0911, 0.7423], ["O", 0.3842, 0.5705, 0.9096], ["La", 0.9863, 0.6667, 0.876], ["O", 0.6728, 0.4423, 0.7222], ["N", 0.6691, 0.3185, 0.6171], ["O", 0.3285, 0.2702, 0.7749], ["O", 0.0324, 0.0371, 0.7869], ["La", 0.7237, 0.017, 0.6947], ["La", 0.8953, 0.0648, 0.9386], ["O", 0.7469, 0.6167, 0.8949], ["Sc", 0.3235, 0.6873, 0.7707], ["O", 0.4423, 0.8835, 0.8873], ["La", 0.4885, 0.0227, 0.7576], ["N", 0.8152, 0.134, 0.6218], ["O", 0.666, 0.185, 0.6748], ["O", 0.1437, 0.3203, 0.9615], ["La", 0.8487, 0.3214, 0.7528], ["O", 0.5979, 0.6032, 0.6666], ["O", 0.8674, 0.3033, 0.8006], ["O", 0.4358, 0.8572, 0.7947], ["La", 0.932, 0.3931, 0.6538], ["O", 0.1404, 0.3387, 0.7977], ["O", 0.1682, 0.6397, 0.8992], ["O", 0.5549, 0.7331, 0.8601], ["Sc", 0.2049, 0.3509, 0.7594], ["La", 0.0828, 0.4858, 0.8237], ["O", 0.021, 0.2839, 0.9073], ["N", 0.3617, 0.1579, 0.9575], ["O", 0.1545, 0.2972, 0.6179], ["O", 0.8827, 0.433, 0.8549], ["O", 0.3796, 0.5451, 0.7593], ["La", 0.1019, 0.5018, 0.9358], ["La", 0.3673, 0.067, 0.8836], ["O", 0.1254, 0.1585, 0.7318], ["La", 0.5077, 0.2446, 0.6941], ["O", 0.5755, 0.2038, 0.9081], ["La", 0.2713, 0.0919, 0.6332], ["La", 0.0074, 0.7491, 0.7842], ["Sc", 0.9674, 0.7009, 0.6356], ["O", 0.3519, 0.0896, 0.7301], ["O", 0.7552, 0.6564, 0.7797], ["Sc", 0.1895, 0.0686, 0.7619], ["La", 0.5167, 0.5189, 0.8776], ["O", 0.0257, 0.9974, 0.616], ["La", 0.2979, 0.7789, 0.6503], ["La", 0.449, 0.6551, 0.7098], ["N", 1.0, 0.6696, 0.9738], ["La", 0.6387, 0.7732, 0.6366], ["O", 0.4528, 0.3075, 0.6534], ["La", 0.7723, 0.5665, 0.9398], ["La", 0.7921, 0.6671, 0.6977], ["O", 0.4751, 0.9719, 0.9605], ["La", 0.9139, 0.1189, 0.8161], ["Sc", 0.9691, 0.0992, 0.6438], ["O", 0.7267, 0.9942, 0.9043], ["O", 0.7978, 0.6723, 0.615], ["Sc", 0.6226, 0.934, 0.8696], ["O", 0.8945, 0.4838, 0.9165], ["O", 0.3817, 0.7956, 0.7373], ["O", 0.0697, 0.3715, 0.7344], ["O", 0.3775, 0.6761, 0.6176], ["O", 0.4641, 0.9865, 0.6159], ["O", 0.545, 0.4393, 0.8303], ["La", 0.3389, 0.3498, 0.9394], ["O", 0.0364, 0.7816, 0.6725], ["O", 0.3245, 0.4133, 0.6993], ["Sc", 0.6397, 0.4649, 0.6367], ["O", 0.6958, 0.8509, 0.9601], ["O", 0.803, 0.1777, 0.9605], ["O", 0.6222, 0.278, 0.7772], ["O", 0.0813, 0.1624, 0.8493], ["Sc", 0.1188, 0.2806, 0.7024], ["La", 0.3246, 0.4435, 0.649], ["N", 0.6842, 0.7733, 0.721], ["O", 0.93, 0.7218, 0.8309], ["O", 0.1481, 0.9066, 0.902], ["O", 0.718, 0.121, 0.8502], ["O", 0.8274, 0.9198, 0.6634], ["O", 0.2398, 0.9458, 0.7871], ["O", 0.5099, 0.5138, 0.6142], ["O", 0.1256, 0.62, 0.7832], ["O", 0.8172, 0.5278, 0.6603], ["O", 0.1772, 0.5352, 0.6657], ["La", 0.2939, 0.2826, 0.8221], ["O", 0.1507, 0.1453, 0.6679], ["Sc", 0.162, 0.3006, 0.8787], ["La", 0.1453, 0.9747, 0.7003], ["La", 0.5666, 0.4511, 0.7621], ["O", 0.1638, 0.8405, 0.617], ["O", 0.7462, 0.8972, 0.8058], ["O", 0.6834, 0.3599, 0.9648], ["Sc", 0.3191, 0.6655, 0.8733], ["La", 0.5009, 0.7957, 0.934], ["N", 0.259, 0.4687, 0.8536], ["La", 0.6721, 0.2853, 0.824], ["O", 0.2163, 0.7291, 0.8439], ["O", 0.3308, 0.2794, 0.8904], ["O", 0.4142, 0.091, 0.8374]]}, "definitions": "The barrier for holes is the channel's valence edge less the insulator's, and that for electrons is the insulator's conduction edge less the channel's. By our own rule, the glass's valence edge passes over one filled level for every 20 anions, which in oxides usually puts it 0.2 to 0.7 eV under the highest, and with nitrogen can put it further. Its conduction edge passes over up to as many empty levels that are spread over fewer than ten atoms.", "run_times": ["r²SCAN and HSE06 on the channel's crystal (4 atoms): 11 s on 16 vCPUs (Intel Xeon).", "melt, quench and vibrations of the glass with PET-MAD, 6 runs (97 atoms): 1,941 to 2,314 s each on 4 vCPUs (AMD EPYC).", "r²SCAN relaxation of the glass in the DFT code, 6 runs (97 atoms): 365 to 1,195 s each on 16 vCPUs (Intel Xeon).", "levels of the glass in the DFT code, once with HSE06 and twice with dielectric-dependent PBE0, 6 runs (97 atoms): 465 to 896 s each on 16 vCPUs (Intel Xeon).", "melt and quench of the insulator on the channel with PET-MAD, 10 runs (281 atoms): 488 to 1,452 s each on 16 vCPUs (AMD EPYC, Intel Xeon).", "r²SCAN relaxation of the stack in the DFT code, 10 runs (371 atoms): 765 to 2,161 s each on 16 vCPUs (Intel Xeon)."]}